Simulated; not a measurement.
{"formula": "LaYScZn", "space_group": "P4mm", "property": "relaxed structure and formation energy", "method": {"name": "r²SCAN", "program": "dft", "known_error": "On alloys and other crystals with few anions or none in our tests, it missed measured formation enthalpies by 0.05 eV per atom and volumes by 1.5% on average. Its competing phases and elements may have used any of our builds. Put on one zero, their energies agreed within 0.13 meV per atom in nine of ten, but about one magnetic run in fifty ended in another state."}, "notes": ["A learned potential took the relaxation's first steps, and DFT finished it. No distortion of lower symmetry was looked for, except any that an order of spins or orbitals brings, so the crystal may be unstable against one.", "The hull is built from a list of measured and predicted phases of these elements, in the same method. Most of those were relaxed by a learned potential and then loosely by DFT, which in a few left the potential's cell as it was.", "In our tests the cohesive energies of 22 transition metals missed by 0.4 eV per atom on average, and a compound carries its elements' errors in proportion.", "The states at the Fermi level are averaged over about 0.1 eV.", "Our list of phases has no other structure of this formula, so none was compared."], "caution": "Some of these results are doubtful; see the notes after them.", "values": {"formation_energy_eV_per_atom": -0.16, "energy_above_hull_meV_per_atom": 53, "cohesive_energy_eV_per_atom": 3.55, "band_gap_eV": 0.0, "states_at_fermi_level_per_eV_per_atom": 0.68, "unenhanced_sommerfeld_coefficient_mJ_per_K2_per_mol_of_atoms": 1.61, "density_g_per_cm3": 5.27, "volume_Å3_per_atom": 26.62, "magnetic_order": "antiferromagnetic", "kind_of_order_is_decided_in_this_method": true, "net_moment_μB_per_formula_unit": 0.0, "dimensions_of_bonding": 3, "is_polar": true, "nearest_neighbours_Å": {"Sc–Zn": 2.91, "Y–Zn": 3.12, "La–Sc": 3.51}, "neighbours": {"La": "4 Sc at 3.51 Å, 4 La at 3.54 Å and 4 Y at 3.68 Å", "Y": "4 Zn at 3.12 Å, 1 Sc at 3.32 Å, 4 Y at 3.54 Å and 4 La at 3.68 Å", "Sc": "4 Zn at 2.91 Å, 1 Y at 3.32 Å, 4 La at 3.51 Å and 4 Sc at 3.54 Å", "Zn": "4 Sc at 2.91 Å and 4 Y at 3.12 Å"}, "shortest_distances_of_other_pairs_Å": {"Zn–Zn": 3.54, "La–Zn": 3.93}, "lowest_mixture_of_other_formulas": [{"formula": "Sc2Zn", "space_group": "Pnma", "share_of_atoms": 0.375, "formation_energy_eV_per_atom": -0.295, "structure_is_from": "OQMD"}, {"formula": "Y2Zn", "space_group": "Pnma", "share_of_atoms": 0.375, "formation_energy_eV_per_atom": -0.273, "structure_is_from": "OQMD"}, {"formula": "La", "share_of_atoms": 0.25}], "energy_above_that_mixture_meV_per_atom": 53}, "structure": {"cell": {"a": 3.545, "c": 8.474}, "sites": [["La", "1a", 0, 0, 0], ["Y", "1b", 0.5, 0.5, 0.3173], ["Sc", "1b", 0.5, 0.5, 0.7096], ["Zn", "1a", 0, 0, 0.5358]], "relaxed_in": "r²SCAN", "before_relaxation": {"source": "a calculated one from the Alexandria database", "space_group": "P4mm", "cell": {"a": 3.509, "c": 8.693}, "sites": [["La", "1a", 0, 0, 0], ["Y", "1b", 0.5, 0.5, 0.3214], ["Sc", "1b", 0.5, 0.5, 0.7097], ["Zn", "1a", 0, 0, 0.5388]]}}, "notes_on_the_results": {"notes": ["The formation energy is relative to double hcp La, hcp Y (ferromagnetic in r²SCAN, unlike the real metal; the moments lower that metal by about 40 meV per Y atom), hcp Sc (ferromagnetic in r²SCAN, unlike the real metal; the moments lower that metal by about 40 meV per Sc atom) and hcp Zn.", "DFT often gives a metal weak moments that the real one lacks, so this one's may not be real."]}, "run_times": {"relaxation_and_ground_state": ["The learned potential PET-MAD, first guess at the structure, which DFT may not use (4 atoms): 10 s on 4 vCPUs (Intel Xeon).", "r²SCAN single point, 24 runs: from 9 s (4 atoms, 384 k-points, light settings) to 65 s (8 atoms, 256 k-points, spin-polarised, light settings) on 4 vCPUs (AMD EPYC), summing to 10 min.", "r²SCAN single point, 2 runs (8 atoms, 1,024 k-points, spin-polarised): 37 to 52 s each on 16 vCPUs (AMD EPYC).", "r²SCAN relaxation (4 atoms, 384 k-points, spin-polarised, 5 steps): 61 s on 4 vCPUs (AMD EPYC).", "r²SCAN relaxation, 4 runs (spin-polarised): from 23 s (8 atoms, 192 k-points, 5 steps) to 62 s (4 atoms, 2,048 k-points, 5 steps) on 16 vCPUs (AMD EPYC), summing to 2.9 min.", "r²SCAN single point with band energies (8 atoms, 1,024 k-points, bands at 130 k-points, spin-polarised): 45 s on 16 vCPUs (AMD EPYC).", "Together these used 2.1 vCPU-hours."]}}